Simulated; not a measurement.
{"material": "amorphous SiO₂/largely crystalline HfO₂ with an oxide layer of 50% Bi and 50% Ge", "family": "dipole layers between amorphous silica and largely crystalline hafnia", "design": {"dopant": "Ge", "codopant": "Bi", "share": 50}, "added_cations_1e14_per_cm2": {"Bi": 3.63, "Ge": 3.63}, "method": "Learned potentials made this structure. NEP89 quenched the two films, and PET-MAD relaxed them, and then, with every mass set to 25 u, melted the middle of the stack at 5000 K, held it at 3200 K for 4.5 ps, cooled it to 1400 K in 9 ps and then to 100 K, and relaxed it. r²SCAN at 500 eV (PAW, Γ point, dipole correction) then relaxed it for up to 12 steps, towards 0.12 eV/Å. Atoms tagged 0 stayed where the potentials put them, and those tagged 2 moved as one body. The undoped stacks' and crystalline oxides' values were calculated beforehand in the DFT code, with the same PAW files. A threshold shift is the vacuum step of a blank, which is the same stack with a layer of HfO₂, less this stack's.", "check_against_measurements": "This method missed its check: for six elements, differences between mean shifts were 0.32 V off, where 0.25 was allowed and predicting no change gives 0.44. That supports a large change's direction, and not its size. The other quantities are unchecked. No measured shift was compared for Bi. No measured shift was compared for Ge.", "limits": "There is no silicon channel, gate metal or fixed charge, and the layer was put at the interface by hand. The potentials have no explicit long-range electrostatics. PET-MAD's energies favour large dipoles more than r²SCAN's do, so it probably exaggerates differences between layers. The slab's free faces can set its gap. The melt's height is fixed by an assumed volume for each oxide, which the added thickness mostly repeats.", "note": "This is one small glass. Its step scatters from glass to glass by 0.6 to 1.2 V, depending on the layer, so only the mean of many is a prediction. A state's shares are as the DFT code divides it among the atoms, and another division would give other shares.", "zero_of_the_shifts": "The blank only adds HfO₂ to HfO₂, which should shift nothing, yet its vacuum step lies 0.26 ± 0.05 V from that of the stack with no layer, for an unknown cause. So the zero of these shifts is unsure by about that much, and those from the blank were mostly more negative than the measured ones.", "threshold_shift_of_all_cells_V": {"mean": -0.493, "standard_error": 0.067, "cells": 128, "mean_from_the_stack_with_no_layer": -0.228}, "r2SCAN": {"vacuum_step_hafnia_less_silica_eV": -1.661, "slab_gap_eV": 3.714, "highest_filled_state_shares": {"O": 0.79, "Si": 0.02, "Hf": 0.0, "Ge": 0.0, "Bi": 0.18}, "lowest_empty_state_shares": {"O": 0.4, "Si": 0.0, "Hf": 0.06, "Ge": 0.02, "Bi": 0.52}, "threshold_shift_V": -0.2, "largest_force_left_eV_per_angstrom": 0.077, "dopants": {"Bi": {"effective_coordination_number": 2.96, "oxygen_bond_angstrom": 2.103, "share_of_its_oxygens_on_Si": 0.45, "share_of_its_oxygens_on_Hf": 0.27}, "Ge": {"effective_coordination_number": 3.95, "oxygen_bond_angstrom": 1.762, "share_of_its_oxygens_on_Si": 0.23, "share_of_its_oxygens_on_Hf": 0.46}}, "Si_O_Si_bridges": 44, "oxygens_on_one_Si": 8, "O_O_bonds": 0}, "structure_from_the_learned_potentials": {"cell_angstrom": [10.5, 10.5, 29.0], "elements": "O O O O Si O Si O O O O O Si O O Si Si Si O Si Si O O O Si O Si O O Si O O O Si O O O O O Si Si O O Si O O O O O Si Si O O O O O O Si Si O Si O O O Si Si O O Si O O Si O Hf Hf O O O O O O O O O O O O Hf O O Hf Hf O O O Hf Hf O O Hf O Hf Hf O Hf Hf Hf Hf O O Hf O Hf O O O O O O O O O O Hf O O O O Hf Hf Hf Hf O O O O Hf O Hf O O Hf O O O O O O Ge O Bi O Ge Bi Bi O O O O O Ge O Ge O O Bi", "tags": "0100111100100001010001101111000100100000111011001000101111110001101011012121122222111221122212221112111211211122221211112111212221121222222121111111111111111111111111", "positions_angstrom": [[7.958, 3.794, 7.438], [6.086, 8.424, 9.784], [5.118, 6.359, 5.138], [9.864, 5.05, 5.887], [2.902, 9.679, 9.369], [0.828, 2.913, 9.586], [3.864, 4.85, 10.26], [6.031, 9.865, 11.88], [9.252, 0.925, 7.589], [0.346, 1.408, 5.456], [4.65, 3.82, 11.264], [6.62, 9.999, 7.452], [1.799, 3.466, 8.4], [5.679, 4.941, 7.226], [5.818, 0.955, 5.278], [9.864, 7.058, 12.152], [1.825, 1.175, 6.134], [6.241, 6.858, 10.128], [1.164, 7.209, 6.344], [4.845, 2.131, 5.829], [5.746, 4.946, 5.594], [6.495, 3.502, 9.49], [6.355, 1.838, 11.559], [1.703, 10.051, 6.139], [0.97, 1.427, 10.265], [4.961, 5.941, 9.734], [7.205, 5.652, 12.659], [7.214, 4.214, 11.92], [5.318, 7.782, 7.467], [0.31, 5.913, 6.918], [3.46, 8.271, 5.792], [3.974, 9.583, 13.939], [8.858, 8.914, 8.618], [5.643, 9.071, 8.4], [3.121, 9.003, 10.821], [2.117, 8.838, 8.218], [7.311, 4.863, 5.129], [4.976, 3.59, 5.077], [1.847, 2.175, 7.422], [2.095, 8.552, 6.619], [9.014, 7.35, 9.115], [9.584, 8.486, 12.846], [7.658, 0.378, 9.842], [9.296, 1.217, 5.959], [8.761, 6.05, 12.772], [3.221, 3.966, 9.048], [4.357, 10.012, 8.718], [9.771, 6.56, 7.944], [7.621, 6.514, 9.329], [6.4, 3.652, 7.91], [5.002, 7.804, 5.867], [8.697, 2.614, 5.383], [9.79, 7.271, 10.545], [8.28, 0.032, 5.41], [10.209, 0.446, 9.938], [8.412, 0.336, 12.381], [2.717, 5.596, 11.098], [8.983, 0.03, 8.943], [7.128, 0.416, 11.384], [0.764, 6.426, 12.585], [6.719, 10.214, 5.814], [3.318, 1.574, 5.556], [5.481, 2.404, 7.339], [0.081, 0.218, 13.759], [9.205, 9.918, 13.434], [8.514, 4.124, 5.941], [2.251, 0.646, 9.634], [6.064, 8.851, 5.19], [6.182, 3.34, 11.054], [6.445, 6.732, 11.728], [1.253, 4.799, 7.651], [2.243, 5.756, 12.651], [6.196, 2.387, 22.099], [8.699, 9.485, 19.775], [7.661, 2.384, 23.492], [7.87, 10.355, 17.61], [10.052, 4.157, 20.221], [0.943, 5.887, 22.102], [0.943, 9.392, 22.099], [0.946, 2.39, 22.109], [8.919, 9.4, 21.901], [3.707, 7.641, 23.858], [7.477, 0.574, 19.994], [0.084, 0.475, 16.508], [8.418, 4.884, 15.864], [6.513, 4.132, 23.921], [3.67, 9.401, 21.902], [0.923, 0.41, 18.593], [4.434, 2.562, 18.183], [3.705, 4.139, 23.869], [5.083, 7.635, 22.392], [7.666, 5.884, 23.491], [0.459, 3.9, 16.301], [1.268, 7.64, 23.911], [8.921, 2.388, 21.91], [5.077, 0.637, 22.391], [5.989, 4.163, 18.705], [2.122, 1.49, 14.772], [5.527, 0.981, 16.384], [10.327, 0.64, 22.394], [4.783, 0.686, 20.094], [5.987, 7.411, 18.343], [3.584, 9.337, 19.764], [6.518, 7.635, 23.917], [3.35, 5.874, 19.82], [6.021, 0.701, 18.35], [7.666, 9.389, 23.488], [3.229, 2.36, 19.827], [10.06, 0.755, 20.102], [2.3, 0.523, 20.084], [2.415, 5.887, 23.488], [6.193, 9.386, 22.102], [2.414, 2.388, 23.496], [8.953, 4.139, 23.865], [2.228, 4.141, 19.962], [1.262, 0.637, 23.92], [8.557, 2.042, 15.61], [1.999, 5.939, 18.194], [1.643, 8.911, 15.388], [7.476, 4.155, 20.209], [8.952, 0.636, 23.866], [10.035, 7.599, 20.314], [4.729, 4.095, 20.29], [8.676, 5.878, 19.789], [6.51, 0.637, 23.917], [1.688, 2.284, 18.332], [3.704, 0.64, 23.865], [1.265, 4.141, 23.923], [10.33, 7.64, 22.389], [8.505, 2.443, 19.836], [0.848, 7.594, 18.723], [10.329, 4.137, 22.397], [7.249, 5.711, 18.323], [8.92, 5.89, 21.905], [8.958, 7.641, 23.858], [3.673, 5.885, 21.905], [2.414, 9.392, 23.486], [3.67, 2.392, 21.91], [5.078, 4.134, 22.396], [10.025, 5.976, 18.319], [6.194, 5.883, 22.106], [0.775, 4.231, 18.441], [4.821, 7.604, 20.223], [7.02, 2.465, 18.386], [3.212, 6.725, 13.481], [7.567, 7.849, 19.557], [2.282, 7.638, 20.133], [2.21, 4.273, 13.328], [6.773, 5.502, 15.784], [4.694, 5.85, 18.34], [3.574, 7.976, 15.086], [8.449, 9.794, 14.881], [1.195, 0.038, 15.111], [4.362, 2.582, 16.025], [0.78, 2.787, 13.551], [5.812, 4.183, 16.494], [6.285, 7.092, 16.33], [10.134, 9.24, 18.39], [6.431, 5.544, 14.063], [9.491, 2.962, 18.109], [9.281, 3.461, 16.398], [1.28, 1.688, 11.821], [8.755, 0.382, 16.211], [5.099, 9.286, 18.268], [2.167, 9.299, 18.229], [4.033, 10.475, 12.11]]}, "structure_after_r2SCAN": {"cell_angstrom": [10.5, 10.5, 29.0], "elements": "O O O O Si O Si O O O O O Si O O Si Si Si O Si Si O O O Si O Si O O Si O O O Si O O O O O Si Si O O Si O O O O O Si Si O O O O O O Si Si O Si O O O Si Si O O Si O O Si O Hf Hf O O O O O O O O O O O O Hf O O Hf Hf O O O Hf Hf O O Hf O Hf Hf O Hf Hf Hf Hf O O Hf O Hf O O O O O O O O O O Hf O O O O Hf Hf Hf Hf O O O O Hf O Hf O O Hf O O O O O O Ge O Bi O Ge Bi Bi O O O O O Ge O Ge O O Bi", "tags": "0100111100100001010001101111000100100000111011001000101111110001101011012121122222111221122212221112111211211122221211112111212221121222222121111111111111111111111111", "positions_angstrom": [[7.958, 3.794, 7.438], [6.079, 8.428, 9.786], [5.118, 6.359, 5.138], [9.864, 5.05, 5.887], [2.9, 9.683, 9.363], [0.825, 2.908, 9.582], [3.833, 4.871, 10.264], [5.998, 9.861, 11.873], [9.252, 0.925, 7.589], [0.346, 1.408, 5.456], [4.628, 3.853, 11.272], [6.62, 9.999, 7.452], [1.799, 3.466, 8.4], [5.679, 4.941, 7.226], [5.818, 0.955, 5.278], [9.819, 7.058, 12.143], [1.825, 1.175, 6.134], [6.225, 6.852, 10.093], [1.164, 7.209, 6.344], [4.845, 2.131, 5.829], [5.746, 4.946, 5.594], [6.481, 3.532, 9.492], [6.272, 1.823, 11.51], [1.703, 10.051, 6.139], [0.966, 1.421, 10.26], [4.923, 5.96, 9.72], [7.198, 5.627, 12.638], [7.193, 4.169, 11.938], [5.318, 7.782, 7.467], [0.31, 5.913, 6.918], [3.46, 8.271, 5.792], [3.858, 9.601, 13.902], [8.858, 8.914, 8.618], [5.643, 9.071, 8.4], [3.109, 9.017, 10.819], [2.117, 8.838, 8.218], [7.311, 4.863, 5.129], [4.976, 3.59, 5.077], [1.847, 2.175, 7.422], [2.095, 8.552, 6.619], [8.99, 7.344, 9.099], [9.46, 8.485, 12.803], [7.643, 0.382, 9.829], [9.296, 1.217, 5.959], [8.758, 6.004, 12.767], [3.213, 3.968, 9.055], [4.357, 10.012, 8.718], [9.771, 6.56, 7.944], [7.585, 6.516, 9.259], [6.4, 3.652, 7.91], [5.002, 7.804, 5.867], [8.697, 2.614, 5.383], [9.735, 7.242, 10.537], [8.28, 0.032, 5.41], [10.204, 0.442, 9.936], [8.36, 0.378, 12.359], [2.678, 5.605, 11.099], [8.977, 0.03, 8.942], [7.082, 0.418, 11.36], [0.75, 6.505, 12.581], [6.719, 10.214, 5.814], [3.318, 1.574, 5.556], [5.481, 2.404, 7.339], [0.012, 0.201, 13.722], [9.123, 9.921, 13.397], [8.514, 4.124, 5.941], [2.248, 0.65, 9.619], [6.064, 8.851, 5.19], [6.146, 3.343, 11.045], [6.469, 6.7, 11.68], [1.253, 4.799, 7.651], [2.196, 5.768, 12.651], [6.033, 2.376, 22.046], [8.553, 9.477, 19.726], [7.498, 2.374, 23.438], [7.751, 10.368, 17.554], [9.903, 4.136, 20.168], [0.78, 5.876, 22.049], [0.78, 9.381, 22.046], [0.783, 2.38, 22.056], [8.756, 9.39, 21.848], [3.544, 7.63, 23.805], [7.319, 0.549, 19.942], [-0.027, 0.462, 16.467], [8.316, 4.897, 15.839], [6.35, 4.122, 23.868], [3.507, 9.391, 21.849], [0.784, 0.401, 18.565], [4.284, 2.572, 18.102], [3.542, 4.128, 23.815], [4.92, 7.625, 22.339], [7.502, 5.873, 23.437], [0.349, 3.89, 16.258], [1.105, 7.629, 23.858], [8.758, 2.377, 21.856], [4.914, 0.627, 22.338], [5.848, 4.153, 18.652], [2.038, 1.477, 14.776], [5.388, 0.96, 16.32], [10.164, 0.629, 22.34], [4.632, 0.688, 20.025], [5.847, 7.405, 18.298], [3.439, 9.331, 19.706], [6.355, 7.624, 23.864], [3.204, 5.863, 19.764], [5.883, 0.683, 18.282], [7.503, 9.378, 23.435], [3.088, 2.349, 19.766], [9.903, 0.75, 20.057], [2.152, 0.505, 20.051], [2.252, 5.876, 23.435], [6.03, 9.376, 22.049], [2.251, 2.378, 23.443], [8.79, 4.128, 23.812], [2.08, 4.131, 19.914], [1.098, 0.626, 23.867], [8.451, 2.045, 15.551], [1.863, 5.927, 18.147], [1.55, 8.888, 15.362], [7.328, 4.141, 20.152], [8.789, 0.626, 23.813], [9.89, 7.582, 20.259], [4.577, 4.078, 20.233], [8.535, 5.868, 19.734], [6.347, 0.627, 23.864], [1.549, 2.266, 18.298], [3.54, 0.629, 23.811], [1.102, 4.13, 23.87], [10.167, 7.629, 22.336], [8.35, 2.428, 19.783], [0.709, 7.583, 18.668], [10.166, 4.126, 22.344], [7.106, 5.706, 18.278], [8.757, 5.879, 21.852], [8.794, 7.63, 23.805], [3.51, 5.874, 21.852], [2.251, 9.381, 23.433], [3.507, 2.381, 21.857], [4.914, 4.123, 22.343], [9.885, 5.96, 18.274], [6.031, 5.872, 22.053], [0.642, 4.218, 18.396], [4.672, 7.592, 20.17], [6.867, 2.446, 18.344], [3.196, 6.679, 13.514], [7.426, 7.842, 19.508], [2.133, 7.631, 20.079], [2.116, 4.278, 13.307], [6.67, 5.505, 15.744], [4.556, 5.845, 18.291], [3.507, 7.998, 15.073], [8.357, 9.796, 14.836], [1.106, 0.014, 15.085], [4.257, 2.581, 15.931], [0.722, 2.768, 13.533], [5.702, 4.184, 16.439], [6.158, 7.086, 16.288], [10.001, 9.231, 18.353], [6.382, 5.56, 14.019], [9.34, 2.957, 18.052], [9.164, 3.462, 16.346], [1.282, 1.67, 11.818], [8.65, 0.39, 16.16], [4.956, 9.272, 18.214], [2.04, 9.3, 18.177], [4.005, 10.503, 12.084]]}, "run_times": ["melt and quench of 2 cells with the learned potential PET-MAD, 64 runs (166 atoms): 2,166 to 7,622 s each on 4 vCPUs (AMD EPYC, Intel Xeon).", "r²SCAN relaxation, 128 runs (166 atoms): 136 to 1,329 s each on 16 vCPUs (AMD EPYC, Intel Xeon).", "HSE06 single point, 4 runs (166 atoms): 404 to 640 s each on 16 vCPUs (AMD EPYC, Intel Xeon)."]}